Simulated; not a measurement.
{"formula": "SrNi2(PO4)2·2H2O", "space_group": "C2/m", "property": "infrared spectrum", "method": {"name": "r²SCAN+U (U = 2.4 eV on Ni), from the harmonic vibrations at Γ and the Born charges, with those charges from Berry phases, and with the electronic permittivity in HSE06", "program": "dft", "known_error": "In our tests of r²SCAN on 200 measured infrared and Raman lines of 41 crystals, half of the frequencies were within 1.6% and nine in ten within 7%, soft ones worst, but no intensity was compared with a measurement; none of those tests was on a magnet."}, "notes": ["In our tests HSE06's electronic permittivity was 5% below the measured one in MnO, and 7 to 25% below PBEsol+U's in four oxides.", "By symmetry, the optical modes are 15Ag + 9Bg, seen in Raman spectra alone; and 12Au + 18Bu, seen in infrared spectra alone.", "Only a few kinds of bond are examined in naming a mode's motion, so it may also stretch others.", "The lines are at their harmonic, transverse frequencies, and a negative one is imaginary. Stability away from Γ wasn't calculated. Intensities are areas, averaged over directions and for a mole of the formula as it's written. A relative one has the largest as 100, and is null where symmetry forbids the line. Brackets give the direction of the field that is absorbed. Only the main shares of the kinetic energy are given.", "The remaining notes are on the crystal's structure and ground state.", "In our tests on oxides of divalent Mn or Ni, the gap in r²SCAN with a U was mostly too narrow, by up to 1.8 eV.", "r²SCAN+U can choose the wrong magnetic order, or give one to a crystal that really has none."], "caution": "Some of these results are doubtful; see the notes after them.", "structure": {"cell": {"a": 8.923, "b": 6.009, "c": 7.401, "beta": 114.22}, "sites": [["Sr", "2a", 0, 0, 0], ["Ni", "4f", 0.25, 0.25, 0.5], ["H", "4i", 0.0753, 0, 0.6351], ["H", "4i", 0.2544, 0, 0.7907], ["P", "4i", 0.4127, 0, 0.2227], ["O", "4i", 0.1852, 0, 0.6393], ["O", "4i", 0.2969, 0, 0.0036], ["O", "4i", 0.2978, 0, 0.3367], ["O", "8j", 0.0203, 0.2879, 0.2747]], "relaxed_in": "r²SCAN+U (U = 2.4 eV on Ni)", "starting_structure": "a measured one from the Crystallography Open Database"}, "values": {"infrared_active_lines": 30, "strongest_line_cm-1": null, "as_calculated_for_the_unstable_structure": {"strongest_line_cm-1": 2484, "its_intensity_km_per_mol": 7145, "total_intensity_km_per_mol": 20286, "highest_polar_longitudinal_frequency_cm-1": 3714, "lines": [{"frequency_cm-1": -317, "symmetry": "Bg", "relative_intensity": null, "raman_active": true, "kinetic_energy": "H 89%", "motion": "turns H₂O groups"}, {"frequency_cm-1": -172, "symmetry": "Au (∥ b)", "relative_intensity": 7, "raman_active": false, "kinetic_energy": "H 38%, Ni 31%, O 31%"}, {"frequency_cm-1": 73, "symmetry": "Au (∥ b)", "relative_intensity": 0, "raman_active": false, "kinetic_energy": "Sr 55%, O 30%"}, {"frequency_cm-1": 124, "symmetry": "Bu (⊥ b)", "relative_intensity": 1, "raman_active": false, "kinetic_energy": "Sr 76%"}, {"frequency_cm-1": 147, "symmetry": "Au (∥ b)", "relative_intensity": 0, "raman_active": false, "kinetic_energy": "Ni 54%, O 25%, Sr 20%"}, {"frequency_cm-1": 151, "symmetry": "Bu (⊥ b)", "relative_intensity": 0, "raman_active": false, "kinetic_energy": "Sr 78%"}, {"frequency_cm-1": 151, "symmetry": "Ag", "relative_intensity": null, "raman_active": true, "kinetic_energy": "O 89%", "motion": "turns PO₄ groups"}, {"frequency_cm-1": 170, "symmetry": "Bg", "relative_intensity": null, "raman_active": true, "kinetic_energy": "O 72%, P 28%", "motion": "shifts PO₄ groups"}, {"frequency_cm-1": 196, "symmetry": "Ag", "relative_intensity": null, "raman_active": true, "kinetic_energy": "O 81%, P 18%", "motion": "shifts PO₄ groups"}, {"frequency_cm-1": 204, "symmetry": "Au (∥ b)", "relative_intensity": 2, "raman_active": false, "kinetic_energy": "Ni 74%, O 23%"}, {"frequency_cm-1": 220, "symmetry": "Bu (⊥ b)", "relative_intensity": 1, "raman_active": false, "kinetic_energy": "O 74%, Ni 21%", "motion": "turns PO₄ groups"}, {"frequency_cm-1": 235, "symmetry": "Au (∥ b)", "relative_intensity": 2, "raman_active": false, "kinetic_energy": "O 77%", "motion": "turns PO₄ groups"}, {"frequency_cm-1": 236, "symmetry": "Ag", "relative_intensity": null, "raman_active": true, "kinetic_energy": "O 67%, P 32%", "motion": "shifts PO₄ groups"}, {"frequency_cm-1": 240, "symmetry": "Bu (⊥ b)", "relative_intensity": 4, "raman_active": false, "kinetic_energy": "O 51%, Ni 40%"}, {"frequency_cm-1": 262, "symmetry": "Bg", "relative_intensity": null, "raman_active": true, "kinetic_energy": "O 99%", "motion": "turns PO₄ groups"}, {"frequency_cm-1": 265, "symmetry": "Bu (⊥ b)", "relative_intensity": 5, "raman_active": false, "kinetic_energy": "Ni 74%, O 23%"}, {"frequency_cm-1": 276, "symmetry": "Au (∥ b)", "relative_intensity": 1, "raman_active": false, "kinetic_energy": "O 46%, Ni 37%"}, {"frequency_cm-1": 285, "symmetry": "Bg", "relative_intensity": null, "raman_active": true, "kinetic_energy": "O 93%", "motion": "turns PO₄ groups"}, {"frequency_cm-1": 285, "symmetry": "Bu (⊥ b)", "relative_intensity": 6, "raman_active": false, "kinetic_energy": "Ni 56%, O 33%"}, {"frequency_cm-1": 314, "symmetry": "Ag", "relative_intensity": null, "raman_active": true, "kinetic_energy": "O 88%", "motion": "shifts H₂O groups"}, {"frequency_cm-1": 316, "symmetry": "Bu (⊥ b)", "relative_intensity": 1, "raman_active": false, "kinetic_energy": "O 75%", "motion": "shifts H₂O groups"}, {"frequency_cm-1": 341, "symmetry": "Au (∥ b)", "relative_intensity": 3, "raman_active": false, "kinetic_energy": "Ni 39%, O 39%, H 21%", "motion": "stretches Ni–O"}, {"frequency_cm-1": 415, "symmetry": "Ag", "relative_intensity": null, "raman_active": true, "kinetic_energy": "O 96%", "motion": "bends PO₄ groups"}, {"frequency_cm-1": 415, "symmetry": "Bg", "relative_intensity": null, "raman_active": true, "kinetic_energy": "O 94%", "motion": "stretches Ni–O"}, {"frequency_cm-1": 454, "symmetry": "Bg", "relative_intensity": null, "raman_active": true, "kinetic_energy": "O 92%", "motion": "stretches Ni–O"}, {"frequency_cm-1": 457, "symmetry": "Au (∥ b)", "relative_intensity": 2, "raman_active": false, "kinetic_energy": "O 92%", "motion": "bends PO₄ groups"}, {"frequency_cm-1": 465, "symmetry": "Bu (⊥ b)", "relative_intensity": 0, "raman_active": false, "kinetic_energy": "O 91%", "motion": "bends PO₄ groups"}, {"frequency_cm-1": 493, "symmetry": "Bu (⊥ b)", "relative_intensity": 1, "raman_active": false, "kinetic_energy": "O 71%, Ni 19%", "motion": "shifts H₂O groups"}, {"frequency_cm-1": 497, "symmetry": "Au (∥ b)", "relative_intensity": 13, "raman_active": false, "kinetic_energy": "O 67%, H 18%", "motion": "stretches Ni–O"}, {"frequency_cm-1": 498, "symmetry": "Ag", "relative_intensity": null, "raman_active": true, "kinetic_energy": "O 94%", "motion": "stretches Ni–O"}, {"frequency_cm-1": 548, "symmetry": "Bu (⊥ b)", "relative_intensity": 3, "raman_active": false, "kinetic_energy": "O 69%, P 28%", "motion": "bends PO₄ groups"}, {"frequency_cm-1": 562, "symmetry": "Ag", "relative_intensity": null, "raman_active": true, "kinetic_energy": "O 71%, P 28%", "motion": "bends PO₄ groups"}, {"frequency_cm-1": 585, "symmetry": "Bu (⊥ b)", "relative_intensity": 2, "raman_active": false, "kinetic_energy": "O 73%, P 23%", "motion": "bends PO₄ groups"}, {"frequency_cm-1": 598, "symmetry": "Bg", "relative_intensity": null, "raman_active": true, "kinetic_energy": "O 79%, P 19%", "motion": "bends PO₄ groups"}, {"frequency_cm-1": 610, "symmetry": "Au (∥ b)", "relative_intensity": 0, "raman_active": false, "kinetic_energy": "O 74%", "motion": "bends PO₄ groups"}, {"frequency_cm-1": 611, "symmetry": "Ag", "relative_intensity": null, "raman_active": true, "kinetic_energy": "O 81%, P 19%", "motion": "bends PO₄ groups"}, {"frequency_cm-1": 727, "symmetry": "Bu (⊥ b)", "relative_intensity": 5, "raman_active": false, "kinetic_energy": "H 86%", "motion": "turns H₂O groups"}, {"frequency_cm-1": 841, "symmetry": "Ag", "relative_intensity": null, "raman_active": true, "kinetic_energy": "H 92%", "motion": "turns H₂O groups"}, {"frequency_cm-1": 916, "symmetry": "Bu (⊥ b)", "relative_intensity": 19, "raman_active": false, "kinetic_energy": "O 74%, P 24%", "motion": "stretches P–O"}, {"frequency_cm-1": 929, "symmetry": "Ag", "relative_intensity": null, "raman_active": true, "kinetic_energy": "O 70%, P 30%", "motion": "stretches P–O antisymmetrically"}, {"frequency_cm-1": 954, "symmetry": "Bu (⊥ b)", "relative_intensity": 15, "raman_active": false, "kinetic_energy": "O 76%, P 23%", "motion": "stretches P–O"}, {"frequency_cm-1": 959, "symmetry": "Ag", "relative_intensity": null, "raman_active": true, "kinetic_energy": "O 83%", "motion": "stretches P–O"}, {"frequency_cm-1": 1012, "symmetry": "Au (∥ b)", "relative_intensity": 18, "raman_active": false, "kinetic_energy": "O 53%, P 43%", "motion": "stretches P–O antisymmetrically"}, {"frequency_cm-1": 1016, "symmetry": "Bg", "relative_intensity": null, "raman_active": true, "kinetic_energy": "O 56%, P 42%", "motion": "stretches P–O antisymmetrically"}, {"frequency_cm-1": 1069, "symmetry": "Bg", "relative_intensity": null, "raman_active": true, "kinetic_energy": "H 94%", "motion": "turns H₂O groups"}, {"frequency_cm-1": 1070, "symmetry": "Ag", "relative_intensity": null, "raman_active": true, "kinetic_energy": "O 57%, P 40%", "motion": "stretches P–O antisymmetrically"}, {"frequency_cm-1": 1072, "symmetry": "Bu (⊥ b)", "relative_intensity": 35, "raman_active": false, "kinetic_energy": "O 62%, P 35%", "motion": "stretches P–O antisymmetrically"}, {"frequency_cm-1": 1072, "symmetry": "Au (∥ b)", "relative_intensity": 4, "raman_active": false, "kinetic_energy": "H 94%", "motion": "turns H₂O groups"}, {"frequency_cm-1": 1626, "symmetry": "Bu (⊥ b)", "relative_intensity": 20, "raman_active": false, "kinetic_energy": "H 92%", "motion": "bends H₂O groups"}, {"frequency_cm-1": 1729, "symmetry": "Ag", "relative_intensity": null, "raman_active": true, "kinetic_energy": "H 94%", "motion": "bends H₂O groups"}, {"frequency_cm-1": 2484, "symmetry": "Bu (⊥ b)", "relative_intensity": 100, "raman_active": false, "kinetic_energy": "H 93%", "motion": "stretches O–H"}, {"frequency_cm-1": 2525, "symmetry": "Ag", "relative_intensity": null, "raman_active": true, "kinetic_energy": "H 93%", "motion": "stretches O–H"}, {"frequency_cm-1": 3686, "symmetry": "Ag", "relative_intensity": null, "raman_active": true, "kinetic_energy": "H 95%", "motion": "stretches O–H"}, {"frequency_cm-1": 3704, "symmetry": "Bu (⊥ b)", "relative_intensity": 11, "raman_active": false, "kinetic_energy": "H 95%", "motion": "stretches O–H"}]}}, "ground_state": {"method": "r²SCAN+U", "program": "dft", "energy_above_hull_meV_per_atom": 0, "magnetic_order": "antiferromagnetic"}, "notes_on_the_results": {"notes": ["No line or strength counts as a value, since the structure is unstable.", "The Born charges, as means over directions and each element's atoms, are 2.59 for Sr, 2.10 for Ni, 0.75 for H, 3.59 for P and −1.70 for O. A line's dipole needn't follow from the mean Born charges, since their principal values run from 0.33 to 2.12 for H and from −2.98 to −0.97 for O.", "An imaginary frequency means that in r²SCAN+U the crystal would distort along that vibration. Moving the atoms along the vibration at 317i cm⁻¹ would lower the space group to P-1.", "A proton lies in a short hydrogen bond, which harmonic vibrations describe poorly."]}, "run_times": {"this_property": ["r²SCAN+U finite-difference Γ-point phonons with their ground state (38 atoms, 30 k-points, spin-polarised): 9.2 min on 16 vCPUs (AMD EPYC).", "r²SCAN+U single point with Berry-phase polarisation, 36 runs (38 atoms, 36 k-points, spin-polarised): 9 to 36 s each on 16 vCPUs (AMD EPYC), summing to 15 min.", "HSE06 single point (38 atoms, 8 k-points, spin-polarised): 31 s on 16 vCPUs (AMD EPYC).", "HSE06 DFPT permittivity and Born charges with their ground state (38 atoms, 8 k-points, further k-points of its own for the field's response, spin-polarised): 3.9 min on 32 vCPUs (AMD EPYC).", "Together these used 8.5 vCPU-hours."]}}